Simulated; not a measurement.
{"formula": "Cs3Eu4Cl12", "space_group": "Im-3", "property": "lattice thermal conductivity", "of": {"temperature_K": 300}, "method": {"name": "the phonons' Boltzmann equation by relaxation times, with three-phonon and isotope scattering but none by electrons or spins, and wave-like tunnelling between branches, on forces from r²SCAN+rVV10", "program": "The DFT code and phono3py 4.13, with our own scripts for the force constants", "known_error": "In our tests near 300 K, some in PBEsol, crystals that were too anharmonic for this method or had imaginary modes came out at 0.3 to 4 times the measured value."}, "notes": ["The crystal is taken as perfectly ordered, and any mixing of its elements on one kind of site, as in a solid solution, would usually lower the conductivity, and greatly if their masses differ widely.", "The forces are those of the ferromagnetic state that was calculated, at 0 K. Heat that the spins carry is left out, and so is their scattering of phonons. That scattering would lower the lattice's part, above all where the spins are disordered. In r²SCAN+rVV10 the crystal has no gap, or one of under 0.1 eV. Heat that electrons carry, which is most of a good metal's, is left out, and so is their scattering of phonons. In our test, InAs, InSb and black phosphorus, whose calculated gaps are under 0.1 eV, came within 13% of their measured conductivities. Cu, TiC and θ-TaN came within 15% of the lattice's part in published calculations that have that scattering, but W was 4 times as high. Al was about 2 to 3.5 times as high as published even without it. TiN, HfN, TaC and NbC, which were checked for their high values, were 4 to 9 times as high as published lattice parts.", "The supercells' electrons are smeared by 0.2 eV, which weakens any anomaly that comes from the Fermi surface.", "Wavevectors q are in the reciprocal axes of the conventional cell.", "The remaining notes are on the crystal's structure and ground state.", "r²SCAN puts Eu's filled 4f levels too high, which narrows the gap of a compound of divalent Eu or closes it, and its volume can be 5% too small.", "Going by its formulas, the lowest mixture of competing phases holds more trivalent Eu than the crystal does. r²SCAN binds that ion too weakly, and so puts the crystal too low against that mixture, by up to about 30 meV per atom.", "Without a U, r²SCAN+rVV10 can turn an insulating oxide or halide with moments into a metal."], "caution": "Some of these results are doubtful; see the notes after them.", "structure": {"cell": {"a": 11.059}, "sites": [["Cs", "6b", 0, 0.5, 0.5], ["Eu", "8c", 0.25, 0.25, 0.25], ["Cl", "24g", 0, 0.2378, 0.2804]], "relaxed_in": "r²SCAN+rVV10", "starting_structure": "a guess, made by putting other elements into another crystal's structure, and relaxing or resizing it with learned potentials"}, "values": {"conductivity_W_per_m_K": null}, "ground_state": {"method": "r²SCAN+rVV10", "program": "dft", "energy_above_hull_meV_per_atom": 9, "magnetic_order": "ferromagnetic", "kind_of_order_is_decided_in_this_method": false}, "notes_on_the_results": {"notes": ["The conductivity isn't settled, since the fitted force constants give imaginary phonons, among them one of 6i cm⁻¹ at q = (5/6, 1/6, 1/6) (in the Brillouin zone of Im-3), with 60% of its kinetic energy on Cl, 28% on Cs and 12% on Eu, which may be the fit's error or a real instability.", "With the imaginary modes simply left out, phono3py gives 0.27 W/(m K) at 300 K, as a mean over directions. That is by relaxation times and tunnelling, and without four-phonon scattering. It may be far off, and counts as no value. In our test in DFT, five real crystals with modes of up to 110i cm⁻¹ came out at 0.3 to 1.9 times their measured conductivities.", "Its stability wasn't tested further by a spectrum from frozen waves.", "The remaining notes are on the crystal's structure and ground state.", "The magnetic order is undecided, since the lowest states are too close to rank with confidence.", "r²SCAN+rVV10 can choose the wrong magnetic order in a metal."]}, "run_times": {"this_property": ["Drawing of randomly displaced supercells: 1 s on 4 vCPUs (AMD EPYC).", "r²SCAN+rVV10 single point, 54 runs (spin-polarised): from 44 s (57 atoms, 9 k-points) to 16 min (57 atoms, 32 k-points) on 16 vCPUs, summing to 4.0 h.", "phono3py, harmonic phonons, after a fit of force constants to given forces (19 atoms, 343 q-points): 22 s on 16 vCPUs (AMD EPYC).", "phono3py, phonon Boltzmann transport by relaxation times with three-phonon scattering, after a fit of force constants to given forces (19 atoms, 343 q-points): 70 s on 16 vCPUs (AMD EPYC).", "Together these used 64 vCPU-hours."]}}